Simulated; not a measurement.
{"formula": "Ca4SnS5", "space_group": "I4/mmm", "property": "effective masses", "method": {"name": "r²SCAN without spin–orbit coupling or phonons, as the bare bands' conductivity masses, averaged over each edge's carriers at 300 K", "program": "The DFT code and BoltzTraP2 26.3.1", "known_error": "In our tests against HSE06 with spin–orbit coupling, r²SCAN's mean masses were 8% off for the electrons of 12 semiconductors and 13% off for the holes of nine, which were mostly too light."}, "notes": ["A carrier's mass is the harmonic mean over directions.", "The distance to the next band is the least at one k-point, among the states within 0.1 eV of the edge.", "Spin–orbit coupling on its heavy atoms can change the masses markedly.", "Values are capped at 50 mₑ. A heavier mass is only rough, and the interpolation's noise can make it far too light.", "Coordinates of k are in the reciprocal axes of the conventional cell."], "values": {"electron_mass_mₑ": 0.16, "electron_masses_by_direction_mₑ": {"in the ab plane": 0.11, "along c": "over 50"}, "electron_density_of_states_mass_mₑ": 0.74, "effective_density_of_conduction_states_at_300_K_per_cm3": 1.6e+19, "conduction_bottom_at": "zone-boundary point k = (0.5, 0, 0.5)", "distance_to_the_next_conduction_band_eV": 0.89, "hole_mass_mₑ": 0.12, "hole_masses_by_direction_mₑ": {"in the ab plane": 0.078, "along c": "over 50"}, "hole_density_of_states_mass_mₑ": 0.58, "effective_density_of_valence_states_at_300_K_per_cm3": 1.1e+19, "valence_top_at": "zone-boundary point k = (0.5, 0, 0.5)", "distance_to_the_next_valence_band_eV": 2.81}, "structure": {"cell": {"a": 4.046, "c": 28.675}, "sites": [["Ca", "4e", 0, 0, 0.2008], ["Ca", "4e", 0, 0, 0.3995], ["Sn", "2a", 0, 0, 0], ["S", "2b", 0, 0, 0.5], ["S", "4e", 0, 0, 0.1016], ["S", "4e", 0, 0, 0.2998]], "relaxed_in": "r²SCAN", "starting_structure": "a calculated one, made by putting other elements into a structure from the Materials Project or the Crystallography Open Database and relaxing it with the learned potential PET-OMat"}, "ground_state": {"method": "r²SCAN", "program": "dft", "energy_above_hull_meV_per_atom": 28, "magnetic_order": "none"}, "notes_on_the_results": {"notes": ["Electrons, whose edge lies at the zone-boundary point k = (0.5, 0, 0.5): 0.11 mₑ in the ab plane and 680 along c, with a harmonic mean of 0.16. Their density-of-states mass, with all bands and valleys, is 0.74 mₑ. At the edge's own wavevector, the next band lies 0.96 eV higher. Among the states within 0.1 eV of the edge, that vertical distance falls to about 0.89 eV.", "Holes, whose edge lies at the zone-boundary point k = (0.5, 0, 0.5): 0.078 mₑ in the ab plane and 1100 along c, with a harmonic mean of 0.12. Their density-of-states mass, with all bands and valleys, is 0.58 mₑ. At the edge's own wavevector, the next band lies 2.91 eV lower. Among the states within 0.1 eV of the edge, that vertical distance falls to about 2.81 eV.", "The remaining notes are on the crystal's structure and ground state.", "At its size, the gap in r²SCAN is typically 20 to 40% too narrow, by our tests, and can be under half the real one."]}, "run_times": {"this_property": ["r²SCAN single point with band energies, 2 runs (10 atoms, 49 k-points): 7 s (bands at 2 k-points) and 8 s (bands at 30 k-points) on 4 vCPUs (AMD EPYC).", "r²SCAN single point with band energies, 5 runs (10 atoms, 49 k-points): from 9 s (bands at 98 k-points) to 23 s (bands at 320 k-points) on 16 vCPUs (AMD EPYC), summing to 83 s.", "BoltzTraP2, band interpolation and Boltzmann transport (10 atoms, 3 bands, 516 irreducible k-points): 10 s on 4 vCPUs (Intel Xeon).", "Together these used 24 vCPU-minutes."]}}